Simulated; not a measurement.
{"material": "Pt₂Te₃ on Si(111)", "family": "metallic compounds on silicon and germanium", "design": {"semiconductor": "Si", "face": "(111)", "contact": "Pt2Te3"}, "name": "Pt₂Te₃ on Si(111)", "semiconductor": "Si", "semiconductor_face": "(111)", "contact": "Pt2Te3", "contact_structure": "relaxed from COD 8104023", "contact_space_group": "R-3m", "spin": "none, so any magnetic order is left out", "terminating_element": null, "segregated_element": null, "method": "Periodic cells of alternating semiconductor and contact, each with two interfaces and its own orientation of the contact, which takes the strain. The learned potential PET-MAD chose each cell's endings and arrangement. Our DFT code then relaxed all but the semiconductor's middle in r²SCAN (PAW, 480 eV). A barrier joins r²SCAN's Fermi level to the bulk's HSE06 band edges through the electrostatic potential in that middle, with spin–orbit coupling in the valence edge. It and the interface energy are means of the cell's two interfaces. The interface energy is against the bulk semiconductor and the strained contact, whose strain energy is the learned potential's, at the chemical potentials given, which are in the middle of any range that is left free, and against the pure element for any added atoms. That with no reservoir has each cell at the potentials that favour it least, of those that the two crystals allow. A relaxation has settled once its forces are under 0.12 eV/Å and the next step promises under 0.03 eV, or once they are under 0.35 eV/Å and two steps have gained under 0.03 eV.", "check_against_measurements": {"summary": "This method failed its comparison with measurements on such contacts. Against published barriers of 12 compound contacts on Si and Ge, half of them sputtered nitrides and most with one reading, it was 0.30 eV off (root mean square). The difference between two contacts was 0.36 eV off, which is worse than the 0.26 eV of predicting none, and had the right sign in only 7 of 18 pairs that differ by 0.2 eV or more. Three of the nitrides, including the worst miss, had an amorphous layer at the interface, which the calculation lacks, but it fails without them too. SiGe and interface energies are unchecked. So these values are this method's, and aren't known to be a real contact's.", "properties": {}}, "notes": ["every interface is clean and at 0 K; the search lets the outer 3 to 4 Å of each crystal mix, which for a reactive metal can take up most or all of the contact, as that may be only 11 Å thick", "the search is short and can miss the lowest arrangement, and the barriers have no image lowering or band bending", "the k-mesh is shifted to leave out the zone's centre, so states at a band's very edge aren't sampled; a negative barrier means that the Fermi level lies in the band, and its size is rough", "VASP supplied the band edges' small steps from the k-mesh to the true extrema, and the spin–orbit shift"], "caution": "Some of these results are doubtful; see the notes after them.", "electron_barrier_eV": 0.8, "hole_barrier_eV": 0.32, "hse06_band_gap_eV": 1.12, "interface_energy_J_per_m2": -0.67, "interface_energy_with_no_reservoir_J_per_m2": -0.12, "values_are": "means over the cells", "cells_without_a_result": 0, "barrier_standard_error_eV": 0.11, "barrier_standard_error_is": "from the difference between a cell's two interfaces", "chemical_potentials_against_the_elements_eV": {"Si": 0.0, "Pt": -0.53, "Te": -0.35}, "cells": [{"contact_face": "(0001)", "contact_strains_percent": [-4.3, -4.3], "area_angstrom2": 38.4, "formula": "Pt16Si45Te18", "electron_barrier_eV": 0.77, "hole_barrier_eV": 0.34, "interface_energy_J_per_m2": -0.73, "rough_electron_barriers_at_the_semiconductors_upper_and_lower_faces_from_the_field_in_its_middle_eV": [0.6, 0.94], "k_mesh": [6, 6, 1], "largest_force_eV_per_angstrom": 0.085, "relaxation_settled": true, "thickest_mixed_layer_angstrom": 2.3, "contact_atoms": 34, "contact_atoms_over_3.6_angstrom_from_the_semiconductors": 18, "structure_from_the_learned_potential": {"lattice_angstrom": [[0.0, 6.662, 0.0], [-5.77, -3.331, 0.0], [2.016, -1.194, 44.849]], "species": ["Te", "Te", "Te", "Pt", "Pt", "Pt", "Si", "Si", "Si", "Si", "Si", "Si", "Si", "Si", "Si", "Si", "Si", "Si", "Si", "Si", "Si", "Si", "Si", "Si", "Si", "Si", "Si", "Si", "Si", "Si", "Si", "Si", "Si", "Si", "Si", "Si", "Si", "Si", "Si", "Si", "Si", "Si", "Si", "Si", "Si", "Si", "Si", "Si", "Pt", "Pt", "Pt", "Pt", "Si", "Si", "Si", "Pt", "Pt", "Pt", "Te", "Te", "Te", "Te", "Te", "Te", "Pt", "Pt", "Pt", "Te", "Te", "Te", "Te", "Te", "Te", "Pt", "Pt", "Pt", "Te", "Te", "Te"], "cartesian_positions_angstrom": [[-1.918, 5.567, -13.221], [-5.765, -1.095, -13.222], [-3.841, 2.236, -13.222], [-1.915, 1.126, -11.664], [-3.838, 4.457, -11.664], [-5.761, 1.126, -11.664], [-1.914, 3.346, -10.648], [-5.76, 3.346, -10.648], [-3.837, 0.015, -10.648], [-1.917, 3.332, -8.269], [-5.764, 3.334, -8.269], [-3.842, 0.001, -8.269], [-5.764, 1.113, -7.467], [-1.918, 1.111, -7.468], [-3.84, 4.443, -7.468], [-1.923, 1.11, -5.104], [-3.846, -2.221, -5.104], [0.0, 4.442, -5.104], [0.0, 2.221, -4.318], [-1.923, -1.11, -4.318], [-3.846, 2.221, -4.318], [0.0, 2.221, -1.963], [-1.923, -1.11, -1.963], [-3.846, 2.221, -1.963], [-3.846, 0.0, -1.178], [0.0, 6.662, -1.178], [-1.923, 3.331, -1.178], [-3.846, 0.0, 1.178], [0.0, 6.662, 1.178], [-1.923, 3.331, 1.178], [-1.923, 1.11, 1.963], [-3.846, -2.221, 1.963], [0.0, 4.442, 1.963], [-1.923, 1.11, 4.318], [-3.846, -2.221, 4.318], [0.0, 4.442, 4.318], [0.0, 2.221, 5.104], [-1.923, -1.11, 5.104], [-3.846, 2.221, 5.104], [-3.87, 2.226, 7.459], [-0.026, 2.229, 7.46], [-1.908, 5.537, 7.471], [-3.835, -0.016, 8.207], [-0.01, 0.025, 8.292], [-1.959, 3.318, 8.296], [-3.728, -0.072, 10.533], [-0.037, 0.27, 10.675], [-2.183, 3.221, 10.68], [-0.073, 2.555, 11.394], [-4.179, 2.104, 11.398], [-3.379, -1.938, 11.96], [-1.934, 0.547, 11.964], [-1.78, 5.454, 13.635], [-5.643, -1.195, 13.724], [-3.725, 2.123, 13.729], [-5.68, 1.039, 14.65], [-3.74, 4.333, 14.698], [-1.791, 1.045, 14.704], [-3.751, -0.075, 16.254], [-1.809, 3.25, 16.295], [-5.653, 3.245, 16.295], [-5.659, 1.032, 19.502], [-3.735, 4.362, 19.5], [-1.811, 1.032, 19.5], [-1.811, 3.252, 21.007], [-5.657, 3.252, 21.007], [-3.734, -0.079, 21.006], [-3.734, 2.141, 22.493], [-1.811, 5.473, 22.492], [-5.656, -1.189, 22.492], [-5.663, 1.03, 25.608], [-3.74, 4.361, 25.608], [-1.816, 1.03, 25.608], [-1.816, 3.25, 27.1], [-5.662, 3.25, 27.1], [-3.739, -0.081, 27.1], [-3.738, 2.14, 28.595], [-1.815, 5.471, 28.595], [-5.662, -1.191, 28.595]]}, "structure_relaxed_in_r2scan": {"lattice_angstrom": [[0.0, 6.662, 0.0], [-5.77, -3.331, 0.0], [2.033, -1.199, 44.866]], "species": ["Te", "Te", "Te", "Pt", "Pt", "Pt", "Si", "Si", "Si", "Si", "Si", "Si", "Si", "Si", "Si", "Si", "Si", "Si", "Si", "Si", "Si", "Si", "Si", "Si", "Si", "Si", "Si", "Si", "Si", "Si", "Si", "Si", "Si", "Si", "Si", "Si", "Si", "Si", "Si", "Si", "Si", "Si", "Si", "Si", "Si", "Si", "Si", "Si", "Pt", "Pt", "Pt", "Pt", "Si", "Si", "Si", "Pt", "Pt", "Pt", "Te", "Te", "Te", "Te", "Te", "Te", "Pt", "Pt", "Pt", "Te", "Te", "Te", "Te", "Te", "Te", "Pt", "Pt", "Pt", "Te", "Te", "Te"], "cartesian_positions_angstrom": [[-1.946, 5.577, -13.197], [-5.792, -1.085, -13.197], [-3.869, 2.246, -13.197], [-1.932, 1.127, -11.644], [-3.855, 4.458, -11.644], [-5.779, 1.128, -11.644], [-1.937, 3.351, -10.611], [-5.784, 3.351, -10.611], [-3.86, 0.02, -10.612], [-1.931, 3.341, -8.237], [-5.777, 3.342, -8.237], [-3.854, 0.01, -8.237], [-5.777, 1.12, -7.466], [-1.931, 1.12, -7.466], [-3.854, 4.451, -7.466], [-1.923, 1.11, -5.104], [-3.846, -2.221, -5.104], [0.0, 4.442, -5.104], [0.0, 2.221, -4.318], [-1.923, -1.11, -4.318], [-3.846, 2.221, -4.318], [0.0, 2.221, -1.963], [-1.923, -1.11, -1.963], [-3.846, 2.221, -1.963], [-3.846, 0.0, -1.178], [0.0, 6.662, -1.178], [-1.923, 3.331, -1.178], [-3.846, 0.0, 1.178], [0.0, 6.662, 1.178], [-1.923, 3.331, 1.178], [-1.923, 1.11, 1.963], [-3.846, -2.221, 1.963], [0.0, 4.442, 1.963], [-1.923, 1.11, 4.318], [-3.846, -2.221, 4.318], [0.0, 4.442, 4.318], [0.0, 2.221, 5.104], [-1.923, -1.11, 5.104], [-3.846, 2.221, 5.104], [-3.84, 2.211, 7.462], [0.008, 2.214, 7.463], [-1.877, 5.522, 7.469], [-3.794, -0.034, 8.183], [0.03, 0.012, 8.285], [-1.922, 3.294, 8.285], [-3.687, -0.099, 10.5], [-0.024, 0.303, 10.658], [-2.205, 3.191, 10.657], [-0.059, 2.599, 11.351], [-4.208, 2.07, 11.35], [-3.362, -1.957, 11.947], [-1.914, 0.542, 11.95], [-1.818, 5.478, 13.635], [-5.694, -1.142, 13.679], [-3.794, 2.146, 13.68], [-5.728, 1.071, 14.656], [-3.794, 4.342, 14.69], [-1.825, 1.093, 14.693], [-3.755, -0.069, 16.217], [-1.858, 3.277, 16.269], [-5.701, 3.279, 16.268], [-5.664, 1.033, 19.429], [-3.743, 4.368, 19.434], [-1.822, 1.033, 19.434], [-1.813, 3.252, 20.899], [-5.66, 3.25, 20.899], [-3.736, -0.08, 20.903], [-3.731, 2.14, 22.358], [-1.808, 5.468, 22.359], [-5.656, -1.195, 22.358], [-5.67, 1.038, 25.762], [-3.747, 4.369, 25.764], [-1.824, 1.038, 25.764], [-1.82, 3.257, 27.235], [-5.667, 3.257, 27.235], [-3.743, -0.074, 27.235], [-3.738, 2.143, 28.691], [-1.814, 5.474, 28.692], [-5.661, -1.188, 28.691]]}}, {"contact_face": "(0001)", "contact_strains_percent": [-4.3, -4.3], "area_angstrom2": 38.4, "formula": "Pt18Si47Te18", "electron_barrier_eV": 0.83, "hole_barrier_eV": 0.29, "interface_energy_J_per_m2": -0.61, "rough_electron_barriers_at_the_semiconductors_upper_and_lower_faces_from_the_field_in_its_middle_eV": [0.96, 0.69], "k_mesh": [6, 6, 1], "largest_force_eV_per_angstrom": 0.07, "relaxation_settled": true, "thickest_mixed_layer_angstrom": 3.2, "contact_atoms": 36, "contact_atoms_over_3.6_angstrom_from_the_semiconductors": 20, "structure_from_the_learned_potential": {"lattice_angstrom": [[0.0, 6.662, 0.0], [-5.77, -3.331, 0.0], [2.754, 0.929, 47.613]], "species": ["Te", "Te", "Pt", "Pt", "Te", "Si", "Si", "Pt", "Pt", "Pt", "Pt", "Si", "Si", "Si", "Si", "Si", "Si", "Si", "Si", "Si", "Si", "Si", "Si", "Si", "Si", "Si", "Si", "Si", "Si", "Si", "Si", "Si", "Si", "Si", "Si", "Si", "Si", "Si", "Si", "Si", "Si", "Si", "Si", "Si", "Si", "Si", "Si", "Si", "Si", "Si", "Si", "Pt", "Pt", "Si", "Si", "Pt", "Si", "Pt", "Pt", "Pt", "Si", "Si", "Te", "Te", "Te", "Te", "Te", "Te", "Pt", "Pt", "Pt", "Te", "Te", "Te", "Te", "Te", "Te", "Pt", "Pt", "Pt", "Te", "Te", "Te"], "cartesian_positions_angstrom": [[-5.125, -0.988, -15.982], [-1.212, 5.566, -15.541], [-4.626, 1.066, -14.409], [-1.368, 3.06, -14.372], [-3.912, 3.58, -14.104], [-2.295, 0.846, -14.059], [-5.674, 0.059, -12.368], [-1.433, 1.426, -11.868], [-4.314, -1.889, -11.687], [-1.478, 5.258, -11.578], [-4.284, 1.987, -11.586], [-3.364, 0.004, -10.678], [-2.372, 3.278, -10.659], [-0.044, 0.083, -10.446], [-3.782, 0.001, -8.31], [-1.961, 3.325, -8.301], [-0.008, 0.021, -8.137], [-5.759, 1.081, -7.515], [-3.826, -2.196, -7.449], [-1.938, 1.139, -7.431], [-1.923, 1.11, -5.104], [-3.846, -2.221, -5.104], [0.0, 4.442, -5.104], [0.0, 2.221, -4.318], [-1.923, -1.11, -4.318], [-3.846, 2.221, -4.318], [0.0, 2.221, -1.963], [-1.923, -1.11, -1.963], [-3.846, 2.221, -1.963], [-3.846, 0.0, -1.178], [0.0, 6.662, -1.178], [-1.923, 3.331, -1.178], [-3.846, 0.0, 1.178], [0.0, 6.662, 1.178], [-1.923, 3.331, 1.178], [-1.923, 1.11, 1.963], [-3.846, -2.221, 1.963], [0.0, 4.442, 1.963], [-1.923, 1.11, 4.318], [-3.846, -2.221, 4.318], [0.0, 4.442, 4.318], [0.0, 2.221, 5.104], [-1.923, -1.11, 5.104], [-3.846, 2.221, 5.104], [-3.824, 2.225, 7.455], [-1.945, -1.104, 7.458], [-5.762, -1.139, 7.481], [-1.889, 3.345, 8.282], [-5.767, 3.272, 8.286], [-3.881, 0.026, 8.315], [-5.775, 2.331, 10.515], [-1.509, 3.562, 10.584], [-4.323, 0.336, 10.627], [-3.557, -1.97, 10.925], [-2.49, 1.596, 11.462], [-1.894, -0.598, 12.102], [-5.709, -0.647, 12.43], [-5.043, 3.689, 12.508], [-2.06, 3.439, 13.321], [-4.029, 0.934, 13.406], [-0.43, 5.203, 13.878], [-3.696, -1.432, 13.894], [-2.69, 2.042, 15.48], [-0.976, -0.45, 16.195], [-4.096, -1.961, 16.372], [-4.502, 2.982, 19.624], [-0.656, 2.993, 19.609], [-2.586, -0.325, 19.625], [-0.658, 0.774, 21.122], [-2.582, 4.104, 21.117], [-4.508, 0.769, 21.133], [-2.58, 1.885, 22.609], [-4.501, -1.454, 22.62], [-0.665, 5.215, 22.614], [-4.49, 3.0, 25.746], [-0.649, 2.989, 25.756], [-2.56, -0.326, 25.718], [-0.648, 0.767, 27.242], [-2.57, 4.116, 27.229], [-4.483, 0.769, 27.223], [-2.573, 1.883, 28.74], [-4.494, -1.44, 28.736], [-0.63, 5.195, 28.73]]}, "structure_relaxed_in_r2scan": {"lattice_angstrom": [[0.0, 6.662, 0.0], [-5.77, -3.331, 0.0], [2.858, 1.035, 47.715]], "species": ["Te", "Te", "Pt", "Pt", "Te", "Si", "Si", "Pt", "Pt", "Pt", "Pt", "Si", "Si", "Si", "Si", "Si", "Si", "Si", "Si", "Si", "Si", "Si", "Si", "Si", "Si", "Si", "Si", "Si", "Si", "Si", "Si", "Si", "Si", "Si", "Si", "Si", "Si", "Si", "Si", "Si", "Si", "Si", "Si", "Si", "Si", "Si", "Si", "Si", "Si", "Si", "Si", "Pt", "Pt", "Si", "Si", "Pt", "Si", "Pt", "Pt", "Pt", "Si", "Si", "Te", "Te", "Te", "Te", "Te", "Te", "Pt", "Pt", "Pt", "Te", "Te", "Te", "Te", "Te", "Te", "Pt", "Pt", "Pt", "Te", "Te", "Te"], "cartesian_positions_angstrom": [[-5.016, -0.996, -15.983], [-1.163, 5.457, -15.505], [-4.567, 1.075, -14.405], [-1.344, 2.97, -14.369], [-3.853, 3.572, -14.035], [-2.273, 0.767, -14.012], [-5.65, 0.054, -12.401], [-1.409, 1.458, -11.855], [-4.298, -1.852, -11.61], [-1.54, 5.276, -11.517], [-4.384, 1.986, -11.593], [-3.368, 0.069, -10.649], [-2.424, 3.279, -10.638], [-0.073, 0.107, -10.424], [-3.796, 0.029, -8.303], [-1.976, 3.343, -8.303], [-0.028, 0.044, -8.123], [-5.773, 1.1, -7.517], [-3.836, -2.177, -7.454], [-1.95, 1.159, -7.424], [-1.923, 1.11, -5.104], [-3.846, -2.221, -5.104], [0.0, 4.442, -5.104], [0.0, 2.221, -4.318], [-1.923, -1.11, -4.318], [-3.846, 2.221, -4.318], [0.0, 2.221, -1.963], [-1.923, -1.11, -1.963], [-3.846, 2.221, -1.963], [-3.846, 0.0, -1.178], [0.0, 6.662, -1.178], [-1.923, 3.331, -1.178], [-3.846, 0.0, 1.178], [0.0, 6.662, 1.178], [-1.923, 3.331, 1.178], [-1.923, 1.11, 1.963], [-3.846, -2.221, 1.963], [0.0, 4.442, 1.963], [-1.923, 1.11, 4.318], [-3.846, -2.221, 4.318], [0.0, 4.442, 4.318], [0.0, 2.221, 5.104], [-1.923, -1.11, 5.104], [-3.846, 2.221, 5.104], [-3.818, 2.217, 7.447], [-1.95, -1.127, 7.456], [-5.762, -1.142, 7.478], [-1.884, 3.323, 8.269], [-5.761, 3.262, 8.235], [-3.865, 0.017, 8.274], [-5.761, 2.339, 10.433], [-1.498, 3.559, 10.598], [-4.286, 0.348, 10.596], [-3.485, -1.981, 10.932], [-2.489, 1.628, 11.43], [-1.89, -0.562, 12.003], [-5.695, -0.56, 12.482], [-5.104, 3.78, 12.362], [-1.978, 3.611, 13.438], [-3.937, 0.979, 13.359], [-0.303, 5.306, 13.722], [-3.744, -1.417, 13.833], [-2.593, 2.017, 15.465], [-0.699, -0.103, 16.07], [-4.39, -1.65, 16.393], [-4.557, 2.932, 19.615], [-0.718, 2.963, 19.603], [-2.644, -0.364, 19.607], [-0.715, 0.737, 21.076], [-2.642, 4.068, 21.077], [-4.566, 0.73, 21.099], [-2.635, 1.852, 22.539], [-4.567, -1.494, 22.552], [-0.728, 5.184, 22.539], [-4.499, 2.97, 25.934], [-0.654, 2.961, 25.955], [-2.57, -0.352, 25.912], [-0.655, 0.743, 27.406], [-2.582, 4.089, 27.388], [-4.494, 0.747, 27.386], [-2.58, 1.864, 28.873], [-4.512, -1.46, 28.877], [-0.651, 5.168, 28.864]]}}], "notes_on_the_results": {"notes": ["at hole barriers under 0.25 eV the Fermi level is inside r²SCAN's own valence band, whose holes may hold the barrier up", "in all of its cells the two crystals have mixed, so the interface isn't abrupt: the barrier there is that of the mixed layer found, and not of the contact's own crystal and face, and the interface energy includes the heat of that reaction, as far as this thin cell and short search let it go", "the search could add or remove atoms at the chemical potentials given, as if from a reservoir, and the interface energy includes what that gained; had the two crystals been their only source, with pure elements left over, the same cells would give −0.12 J/m², or less if those elements reacted in turn"]}, "run_times": ["structure search with the learned potential PET-MAD, 3 runs (79 to 203 atoms): 565 to 1,476 s each on 16 vCPUs (AMD EPYC).", "r²SCAN relaxation in our DFT code, 2 runs (79 to 83 atoms): 46 to 128 s each on 16 vCPUs (AMD EPYC).", "r²SCAN single point in our DFT code (79 atoms): 289 s on 16 vCPUs (AMD EPYC).", "r²SCAN single point in our DFT code (83 atoms): 135 s on 16 vCPUs (AMD EPYC)."]}